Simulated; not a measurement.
{"material": "TaIr on InGaAs₂(001)", "family": "metallic compounds on III–V and II–VI semiconductors", "design": {"semiconductor": "InGaAs2", "face": "(001)", "contact": "TaIr"}, "name": "TaIr on InGaAs₂(001)", "semiconductor": "InGaAs2", "semiconductor_face": "(001)", "contact": "TaIr", "contact_structure": "relaxed from COD 1523600", "contact_space_group": "Pmma", "spin": "none, so any magnetic order is left out", "terminating_element": null, "segregated_element": null, "method": "Periodic cells of alternating semiconductor and contact, each with two interfaces and its own orientation of the contact, which takes the strain. The learned potential PET-MAD chose each cell's endings and arrangement. Our DFT code then relaxed all but the semiconductor's middle in r²SCAN (PAW, 480 eV). A barrier joins r²SCAN's Fermi level to the bulk's HSE06 band edges through the electrostatic potential in that middle, with spin–orbit coupling in the valence edge. It and the interface energy are means of the cell's two interfaces. The interface energy is against the bulk semiconductor and the strained contact, whose strain energy is the learned potential's, at the chemical potentials given, which are in the middle of any range that is left free, and against the pure element for any added atoms. That with no reservoir has each cell at the potentials that favour it least, of those that the two crystals allow with the difference between the two mixed elements held as given. A relaxation has settled once its forces are under 0.12 eV/Å and the next step promises under 0.03 eV, or once they are under 0.35 eV/Å and two steps have gained under 0.03 eV.", "check_against_measurements": {"summary": "This method failed its comparison with measurements on such contacts. Against 47 published barriers of cleanly laid contacts on III–V crystals, nearly all pure metals and two on an antimony-covered face, it was 0.30 eV off (root mean square), and 0.19 eV too low on average. The difference between two contacts on one crystal was 0.22 eV off, which is worse than the 0.17 eV of predicting none, though the difference between two semiconductors under one metal did beat that. These compounds, the ordered alloys and interface energies are unchecked. So these values are this method's, and aren't known to be a real contact's.", "properties": {}}, "notes": ["arsenic's chemical potential is against its layers as r²SCAN relaxed them, which lie much further apart than in grey arsenic", "every interface is clean and at 0 K; the search lets the outer 3 to 4 Å of each crystal mix, which for a reactive metal can take up most or all of the contact, as that may be only 11 Å thick", "the search is short and can miss the lowest arrangement, and the barriers have no image lowering or band bending", "the k-mesh is shifted to leave out the zone's centre, so states at a band's very edge aren't sampled; a negative barrier means that the Fermi level lies in the band, and its size is rough", "VASP supplied the band edges' small steps from the k-mesh to the true extrema, and the spin–orbit shift", "the two mixed elements' chemical potentials differ as the energies of formation of InAs and GaAs do, or as nearly as the contact allows", "InGaAs₂ is an ordered crystal, which stands for the alloy with equal parts"], "caution": "Some of these results are doubtful; see the notes after them.", "electron_barrier_eV": -0.11, "hole_barrier_eV": 0.63, "hse06_band_gap_eV": 0.52, "interface_energy_J_per_m2": 1.26, "interface_energy_with_no_reservoir_J_per_m2": 1.45, "values_are": "means over the cells", "cells_without_a_result": 0, "barrier_standard_error_eV": 0.11, "barrier_standard_error_is": "from the difference between a cell's two interfaces", "chemical_potentials_against_the_elements_eV": {"In": -0.36, "Ga": -0.49, "As": -0.36, "Ta": -0.64, "Ir": -0.64}, "cells": [{"contact_face": "(100)", "contact_strains_percent": [2.6, 1.5], "area_angstrom2": 86.3, "formula": "As46Ga20In20Ir54Ta54", "electron_barrier_eV": -0.08, "hole_barrier_eV": 0.6, "interface_energy_J_per_m2": 1.06, "rough_electron_barriers_at_the_semiconductors_upper_and_lower_faces_from_the_field_in_its_middle_eV": [0.06, -0.23], "k_mesh": [6, 2, 1], "largest_force_eV_per_angstrom": 0.068, "relaxation_settled": true, "thickest_mixed_layer_angstrom": 0.0, "contact_atoms": 108, "contact_atoms_over_3.6_angstrom_from_the_semiconductors": 84, "structure_from_the_learned_potential": {"lattice_angstrom": [[4.154, 4.154, 0.0], [-12.462, 8.308, 0.0], [5.224, -0.966, 45.849]], "species": ["Ta", "Ta", "Ta", "Ta", "Ta", "Ta", "Ir", "Ir", "Ir", "Ir", "Ir", "Ir", "Ir", "Ir", "Ir", "Ir", "Ir", "Ir", "Ta", "Ta", "Ta", "Ta", "Ta", "Ta", "As", "As", "As", "As", "As", "As", "In", "In", "In", "In", "In", "As", "As", "As", "As", "As", "Ga", "Ga", "Ga", "Ga", "Ga", "As", "As", "As", "As", "As", "In", "In", "In", "In", "In", "As", "As", "As", "As", "As", "Ga", "Ga", "Ga", "Ga", "Ga", "As", "As", "As", "As", "As", "In", "In", "In", "In", "In", "As", "As", "As", "As", "As", "Ga", "Ga", "Ga", "Ga", "Ga", "As", "As", "As", "As", "As", "In", "In", "In", "In", "In", "As", "As", "As", "As", "As", "Ga", "Ga", "Ga", "Ga", "Ga", "As", "As", "As", "As", "As", "Ta", "Ta", "Ta", "Ta", "Ta", "Ta", "Ir", "Ir", "Ir", "Ir", "Ir", "Ir", "Ta", "Ir", "Ir", "Ta", "Ir", "Ir", "Ta", "Ta", "Ta", "Ta", "Ir", "Ir", "Ta", "Ta", "Ta", "Ta", "Ta", "Ta", "Ir", "Ir", "Ir", "Ir", "Ir", "Ir", "Ir", "Ir", "Ir", "Ir", "Ir", "Ir", "Ta", "Ta", "Ta", "Ta", "Ta", "Ta", "Ta", "Ta", "Ta", "Ta", "Ta", "Ta", "Ir", "Ir", "Ir", "Ir", "Ir", "Ir", "Ta", "Ta", "Ta", "Ta", "Ta", "Ta", "Ir", "Ir", "Ir", "Ir", "Ir", "Ir", "Ir", "Ir", "Ir", "Ir", "Ir", "Ir", "Ta", "Ta", "Ta", "Ta", "Ta", "Ta"], "cartesian_positions_angstrom": [[-8.943, 8.986, -16.381], [-3.427, 7.562, -16.381], [-5.492, 5.475, -16.377], [-6.874, 11.067, -16.379], [0.049, 4.116, -16.316], [-2.025, 2.036, -16.303], [-8.271, 6.209, -16.137], [-0.667, 6.878, -16.045], [2.804, 3.42, -16.048], [0.729, 1.389, -16.038], [-2.74, 4.848, -16.041], [-6.217, 8.311, -16.042], [-6.675, 4.587, -14.187], [-9.906, 7.87, -14.189], [-4.377, 6.48, -14.171], [-8.042, 10.13, -14.167], [-0.906, 3.034, -14.111], [0.94, 5.27, -14.108], [-7.196, 7.191, -13.828], [-5.223, 9.42, -13.822], [-0.324, 0.329, -13.757], [-3.803, 3.813, -13.756], [1.769, 2.384, -13.696], [-1.741, 5.911, -13.692], [-7.452, 8.981, -12.034], [-4.958, 7.635, -12.029], [-10.929, 8.506, -11.977], [1.984, 4.41, -11.958], [-5.663, 3.951, -11.976], [-1.961, 3.897, -11.953], [2.088, 2.234, -10.326], [-2.084, 6.08, -10.323], [-6.207, 6.031, -10.328], [-6.243, 10.589, -10.316], [-2.07, 2.072, -10.038], [-8.301, 6.237, -8.778], [-4.141, 6.149, -8.684], [-8.318, 10.477, -8.683], [-0.073, 6.222, -8.626], [0.083, 2.095, -8.621], [-8.292, 8.348, -7.347], [-4.161, 4.144, -7.244], [-4.163, 8.278, -7.348], [0.013, 0.02, -7.242], [0.003, 4.161, -7.245], [-10.348, 8.302, -5.945], [-6.261, 4.159, -5.945], [-6.227, 8.308, -5.974], [2.084, 4.164, -5.915], [-2.078, 4.144, -5.915], [-6.231, 10.385, -4.323], [-2.077, 6.231, -4.323], [-6.231, 6.231, -4.323], [-10.385, 10.385, -4.323], [-2.077, 2.077, -4.323], [-8.308, 6.231, -2.726], [0.0, 6.231, -2.726], [-4.154, 6.231, -2.726], [-8.308, 10.385, -2.726], [0.0, 2.077, -2.726], [-8.308, 8.308, -1.363], [-4.154, 4.154, -1.363], [-4.154, 8.308, -1.363], [0.0, 0.0, -1.363], [0.0, 4.154, -1.363], [-10.385, 8.308, 0.0], [-6.231, 4.154, 0.0], [-6.231, 8.308, 0.0], [2.077, 4.154, 0.0], [-2.077, 4.154, 0.0], [-6.231, 10.385, 1.597], [-2.077, 6.231, 1.597], [-6.231, 6.231, 1.597], [-10.385, 10.385, 1.597], [-2.077, 2.077, 1.597], [-8.308, 6.231, 3.195], [0.0, 6.231, 3.195], [-4.154, 6.231, 3.195], [-8.308, 10.385, 3.195], [0.0, 2.077, 3.195], [-8.308, 8.308, 4.557], [-4.154, 4.154, 4.557], [-4.154, 8.308, 4.557], [0.0, 0.0, 4.557], [0.0, 4.154, 4.557], [-10.4, 8.312, 6.005], [-6.242, 4.189, 5.88], [-6.247, 8.369, 5.944], [2.101, 4.118, 5.963], [-2.063, 4.118, 5.873], [-2.04, 6.227, 7.359], [-1.93, 2.08, 7.503], [-6.269, 6.265, 7.46], [2.026, 2.079, 7.656], [-6.358, 10.392, 7.649], [0.009, 6.347, 8.951], [-4.1, 6.087, 8.947], [-8.314, 6.173, 9.1], [-0.013, 1.983, 9.278], [-8.376, 10.012, 9.406], [-0.064, 4.23, 10.106], [-3.962, 8.167, 10.134], [-4.1, 4.139, 10.44], [-8.378, 7.892, 10.896], [-8.409, 11.159, 11.56], [-11.141, 9.151, 11.726], [-2.064, 8.11, 11.783], [1.66, 4.673, 11.807], [-1.985, 4.428, 11.772], [-5.686, 8.013, 11.838], [-4.092, 4.193, 13.507], [1.468, 2.737, 13.544], [-0.622, 0.726, 13.543], [-2.02, 6.266, 13.583], [-7.594, 7.694, 13.534], [-5.505, 9.809, 13.658], [-10.212, 8.246, 13.99], [-8.211, 10.396, 13.95], [-4.695, 6.874, 13.922], [-6.969, 5.052, 13.927], [0.655, 5.665, 13.94], [-1.24, 3.368, 13.949], [-7.205, 11.479, 16.173], [-0.949, 7.307, 15.857], [2.502, 3.816, 15.849], [-9.282, 9.384, 16.18], [-3.076, 5.224, 15.853], [-6.525, 8.739, 15.852], [-2.35, 2.426, 16.136], [-3.717, 7.986, 16.114], [-0.268, 4.503, 16.127], [-5.79, 5.911, 16.126], [0.392, 1.774, 15.879], [-8.549, 6.626, 15.919], [1.942, 2.305, 18.324], [-1.508, 5.762, 18.293], [-4.964, 9.221, 18.3], [-0.133, 0.233, 18.326], [-3.582, 3.689, 18.302], [-7.034, 7.149, 18.312], [-0.781, 2.958, 18.298], [-4.226, 6.422, 18.287], [-7.693, 9.88, 18.307], [1.303, 5.026, 18.282], [-6.303, 4.34, 18.271], [-9.769, 7.802, 18.305], [1.526, 0.66, 20.575], [-1.935, 4.127, 20.559], [-5.392, 7.587, 20.558], [3.605, 2.736, 20.576], [0.142, 6.201, 20.553], [-7.47, 5.508, 20.556], [0.829, 3.427, 20.57], [-2.627, 6.891, 20.556], [-6.09, 10.352, 20.57], [-1.249, 1.351, 20.571], [-4.706, 4.816, 20.56], [-8.17, 8.275, 20.574], [-9.484, 9.585, 22.83], [-0.479, 4.741, 22.816], [-3.943, 8.205, 22.818], [-11.561, 7.508, 22.83], [-2.558, 2.665, 22.815], [-6.022, 6.129, 22.817], [0.247, 1.942, 22.832], [-3.212, 5.407, 22.816], [-6.678, 8.87, 22.822], [2.324, 4.018, 22.833], [-5.29, 3.328, 22.815], [-8.754, 6.79, 22.823], [0.841, 3.419, 25.084], [-2.629, 6.892, 25.068], [-6.094, 10.354, 25.087], [-1.238, 1.344, 25.08], [-4.706, 4.818, 25.063], [-8.17, 8.275, 25.087], [1.529, 0.662, 25.099], [-1.925, 4.121, 25.076], [-5.399, 7.594, 25.076], [3.606, 2.738, 25.096], [0.15, 6.199, 25.074], [-7.474, 5.515, 25.08], [-0.763, 2.948, 27.353], [-4.232, 6.434, 27.336], [-7.699, 9.89, 27.375], [1.311, 5.031, 27.339], [-6.302, 4.352, 27.339], [-9.771, 7.811, 27.388], [1.966, 2.3, 27.363], [-1.499, 5.774, 27.316], [-4.975, 9.24, 27.33], [-0.116, 0.22, 27.353], [-3.582, 3.697, 27.31], [-7.05, 7.169, 27.332]]}, "structure_relaxed_in_r2scan": {"lattice_angstrom": [[4.154, 4.154, 0.0], [-12.462, 8.308, 0.0], [5.287, -1.04, 45.478]], "species": ["Ta", "Ta", "Ta", "Ta", "Ta", "Ta", "Ir", "Ir", "Ir", "Ir", "Ir", "Ir", "Ir", "Ir", "Ir", "Ir", "Ir", "Ir", "Ta", "Ta", "Ta", "Ta", "Ta", "Ta", "As", "As", "As", "As", "As", "As", "In", "In", "In", "In", "In", "As", "As", "As", "As", "As", "Ga", "Ga", "Ga", "Ga", "Ga", "As", "As", "As", "As", "As", "In", "In", "In", "In", "In", "As", "As", "As", "As", "As", "Ga", "Ga", "Ga", "Ga", "Ga", "As", "As", "As", "As", "As", "In", "In", "In", "In", "In", "As", "As", "As", "As", "As", "Ga", "Ga", "Ga", "Ga", "Ga", "As", "As", "As", "As", "As", "In", "In", "In", "In", "In", "As", "As", "As", "As", "As", "Ga", "Ga", "Ga", "Ga", "Ga", "As", "As", "As", "As", "As", "Ta", "Ta", "Ta", "Ta", "Ta", "Ta", "Ir", "Ir", "Ir", "Ir", "Ir", "Ir", "Ta", "Ir", "Ir", "Ta", "Ir", "Ir", "Ta", "Ta", "Ta", "Ta", "Ir", "Ir", "Ta", "Ta", "Ta", "Ta", "Ta", "Ta", "Ir", "Ir", "Ir", "Ir", "Ir", "Ir", "Ir", "Ir", "Ir", "Ir", "Ir", "Ir", "Ta", "Ta", "Ta", "Ta", "Ta", "Ta", "Ta", "Ta", "Ta", "Ta", "Ta", "Ta", "Ir", "Ir", "Ir", "Ir", "Ir", "Ir", "Ta", "Ta", "Ta", "Ta", "Ta", "Ta", "Ir", "Ir", "Ir", "Ir", "Ir", "Ir", "Ir", "Ir", "Ir", "Ir", "Ir", "Ir", "Ta", "Ta", "Ta", "Ta", "Ta", "Ta"], "cartesian_positions_angstrom": [[-8.954, 9.0, -16.24], [-3.468, 7.566, -16.213], [-5.525, 5.464, -16.175], [-6.898, 11.108, -16.204], [0.019, 4.128, -16.232], [-2.054, 2.052, -16.18], [-8.313, 6.234, -16.032], [-0.711, 6.903, -15.964], [2.757, 3.467, -15.996], [0.705, 1.412, -15.963], [-2.754, 4.837, -15.983], [-6.25, 8.347, -15.91], [-6.808, 4.659, -14.035], [-9.83, 7.817, -14.057], [-4.269, 6.356, -14.06], [-8.17, 10.236, -14.08], [-0.906, 3.022, -14.038], [0.918, 5.261, -14.041], [-7.164, 7.215, -13.704], [-5.28, 9.425, -13.683], [-0.353, 0.359, -13.669], [-3.779, 3.756, -13.669], [1.724, 2.42, -13.622], [-1.702, 5.864, -13.614], [-7.643, 9.076, -12.028], [-4.898, 7.528, -12.041], [-10.971, 8.53, -11.939], [1.955, 4.437, -11.885], [-5.643, 3.935, -11.95], [-1.93, 3.859, -11.883], [2.132, 2.221, -10.308], [-2.134, 6.094, -10.326], [-6.294, 6.022, -10.38], [-6.146, 10.554, -10.427], [-2.078, 2.069, -9.963], [-8.311, 6.232, -8.723], [-4.205, 6.148, -8.687], [-8.234, 10.47, -8.698], [-0.107, 6.221, -8.59], [0.103, 2.085, -8.584], [-8.291, 8.355, -7.351], [-4.176, 4.151, -7.248], [-4.167, 8.27, -7.345], [0.03, -0.005, -7.248], [0.001, 4.154, -7.235], [-10.342, 8.305, -5.927], [-6.267, 4.158, -5.927], [-6.23, 8.308, -5.954], [2.094, 4.162, -5.908], [-2.09, 4.145, -5.906], [-6.231, 10.385, -4.323], [-2.077, 6.231, -4.323], [-6.231, 6.231, -4.323], [-10.385, 10.385, -4.323], [-2.077, 2.077, -4.323], [-8.308, 6.231, -2.726], [0.0, 6.231, -2.726], [-4.154, 6.231, -2.726], [-8.308, 10.385, -2.726], [0.0, 2.077, -2.726], [-8.308, 8.308, -1.363], [-4.154, 4.154, -1.363], [-4.154, 8.308, -1.363], [0.0, 0.0, -1.363], [0.0, 4.154, -1.363], [-10.385, 8.308, 0.0], [-6.231, 4.154, 0.0], [-6.231, 8.308, 0.0], [2.077, 4.154, 0.0], [-2.077, 4.154, 0.0], [-6.231, 10.385, 1.597], [-2.077, 6.231, 1.597], [-6.231, 6.231, 1.597], [-10.385, 10.385, 1.597], [-2.077, 2.077, 1.597], [-8.308, 6.231, 3.195], [0.0, 6.231, 3.195], [-4.154, 6.231, 3.195], [-8.308, 10.385, 3.195], [0.0, 2.077, 3.195], [-8.308, 8.308, 4.557], [-4.154, 4.154, 4.557], [-4.154, 8.308, 4.557], [0.0, 0.0, 4.557], [0.0, 4.154, 4.557], [-10.392, 8.32, 5.975], [-6.24, 4.197, 5.88], [-6.241, 8.37, 5.934], [2.092, 4.121, 5.938], [-2.068, 4.133, 5.859], [-2.035, 6.232, 7.374], [-1.949, 2.089, 7.482], [-6.251, 6.271, 7.479], [2.033, 2.084, 7.645], [-6.337, 10.405, 7.636], [0.016, 6.318, 8.963], [-4.088, 6.098, 8.972], [-8.313, 6.2, 9.099], [-0.024, 1.928, 9.218], [-8.359, 10.06, 9.385], [-0.074, 4.16, 10.106], [-3.93, 8.202, 10.157], [-4.089, 4.121, 10.473], [-8.401, 7.972, 10.874], [-8.512, 11.243, 11.525], [-11.03, 9.085, 11.735], [-2.06, 8.108, 11.813], [1.681, 4.695, 11.792], [-1.938, 4.39, 11.777], [-5.617, 7.89, 11.876], [-4.038, 4.135, 13.513], [1.486, 2.691, 13.503], [-0.58, 0.673, 13.516], [-1.966, 6.228, 13.548], [-7.605, 7.688, 13.465], [-5.481, 9.715, 13.688], [-10.142, 8.119, 13.917], [-8.193, 10.337, 13.894], [-4.604, 6.792, 13.889], [-7.023, 5.106, 13.873], [0.676, 5.65, 13.899], [-1.149, 3.281, 13.884], [-7.215, 11.447, 16.09], [-0.942, 7.299, 15.843], [2.503, 3.794, 15.828], [-9.295, 9.351, 16.095], [-3.054, 5.197, 15.842], [-6.553, 8.704, 15.803], [-2.314, 2.39, 16.064], [-3.653, 7.948, 16.031], [-0.257, 4.478, 16.037], [-5.779, 5.914, 16.047], [0.42, 1.73, 15.839], [-8.548, 6.606, 15.912], [1.932, 2.302, 18.207], [-1.51, 5.767, 18.179], [-4.967, 9.213, 18.167], [-0.142, 0.227, 18.206], [-3.58, 3.695, 18.188], [-7.042, 7.154, 18.212], [-0.797, 2.967, 18.221], [-4.255, 6.434, 18.205], [-7.72, 9.879, 18.221], [1.278, 5.036, 18.2], [-6.312, 4.348, 18.194], [-9.796, 7.8, 18.218], [1.474, 0.691, 20.445], [-1.975, 4.158, 20.44], [-5.434, 7.611, 20.446], [3.566, 2.759, 20.456], [0.103, 6.23, 20.434], [-7.518, 5.532, 20.425], [0.818, 3.429, 20.438], [-2.648, 6.894, 20.424], [-6.108, 10.346, 20.429], [-1.262, 1.355, 20.431], [-4.725, 4.821, 20.432], [-8.194, 8.276, 20.446], [-9.565, 9.665, 22.669], [-0.556, 4.82, 22.658], [-4.023, 8.274, 22.664], [-11.641, 7.596, 22.672], [-2.636, 2.75, 22.658], [-6.102, 6.201, 22.656], [0.176, 1.998, 22.68], [-3.271, 5.459, 22.672], [-6.746, 8.917, 22.673], [2.254, 4.076, 22.683], [-5.352, 3.377, 22.668], [-8.822, 6.832, 22.667], [0.836, 3.414, 24.923], [-2.626, 6.879, 24.908], [-6.093, 10.34, 24.91], [-1.247, 1.337, 24.919], [-4.706, 4.804, 24.889], [-8.172, 8.257, 24.901], [1.498, 0.676, 24.895], [-1.952, 4.138, 24.897], [-5.428, 7.602, 24.883], [3.577, 2.746, 24.893], [0.125, 6.208, 24.886], [-7.492, 5.515, 24.882], [-0.766, 2.927, 27.129], [-4.229, 6.405, 27.102], [-7.695, 9.854, 27.114], [1.289, 5.019, 27.133], [-6.296, 4.34, 27.118], [-9.772, 7.79, 27.126], [1.973, 2.272, 27.161], [-1.479, 5.748, 27.157], [-4.956, 9.205, 27.138], [-0.115, 0.195, 27.146], [-3.565, 3.671, 27.132], [-7.035, 7.133, 27.139]]}}, {"contact_face": "(100)", "contact_strains_percent": [5.0, -0.8], "area_angstrom2": 86.3, "formula": "As44Ga21In21Ir38Ta36", "electron_barrier_eV": -0.14, "hole_barrier_eV": 0.66, "interface_energy_J_per_m2": 1.45, "rough_electron_barriers_at_the_semiconductors_upper_and_lower_faces_from_the_field_in_its_middle_eV": [0.03, -0.3], "depth_of_the_deepest_atom_whose_bonding_differs_from_the_bulks_angstrom": 4.6, "k_mesh": [6, 2, 1], "largest_force_eV_per_angstrom": 0.104, "relaxation_settled": true, "thickest_mixed_layer_angstrom": 0.5, "contact_atoms": 74, "contact_atoms_over_3.6_angstrom_from_the_semiconductors": 48, "structure_from_the_learned_potential": {"lattice_angstrom": [[4.154, 4.154, 0.0], [-12.462, 8.308, 0.0], [-7.041, 1.925, 38.48]], "species": ["Ta", "Ta", "Ta", "Ta", "Ir", "Ir", "Ir", "Ir", "Ta", "Ir", "Ir", "Ta", "Ir", "Ir", "Ir", "Ta", "Ir", "Ir", "Ta", "Ta", "Ir", "Ta", "Ta", "Ta", "As", "As", "As", "As", "As", "Ir", "In", "In", "In", "In", "In", "As", "As", "As", "As", "As", "In", "Ga", "Ga", "Ga", "Ga", "Ga", "As", "As", "As", "As", "As", "In", "In", "In", "In", "In", "As", "As", "As", "As", "As", "Ga", "Ga", "Ga", "Ga", "Ga", "As", "As", "As", "As", "As", "In", "In", "In", "In", "In", "As", "As", "As", "As", "As", "Ga", "Ga", "Ga", "Ga", "Ga", "As", "As", "As", "As", "As", "In", "In", "In", "In", "In", "As", "As", "As", "As", "As", "Ga", "Ga", "Ga", "Ga", "Ga", "Ir", "Ga", "As", "As", "As", "As", "Ta", "Ta", "Ta", "Ta", "Ta", "Ta", "Ir", "Ir", "Ir", "Ir", "Ir", "Ir", "Ta", "Ir", "Ir", "Ta", "Ir", "Ta", "Ta", "Ir", "Ir", "Ir", "Ta", "Ta", "Ta", "Ta", "Ta", "Ta", "Ta", "Ta", "Ir", "Ir", "Ir", "Ir", "Ir", "Ir", "Ir", "Ir", "Ir", "Ir", "Ir", "Ir", "Ta", "Ta", "Ta", "Ta", "Ta", "Ta"], "cartesian_positions_angstrom": [[-6.988, 9.833, -15.962], [-4.154, 9.111, -15.952], [-2.767, 3.542, -15.877], [-9.792, 10.469, -15.91], [-3.416, 6.359, -15.862], [2.141, 4.928, -15.86], [-11.661, 8.398, -15.877], [-0.626, 5.622, -15.834], [-5.503, 4.298, -15.884], [-8.918, 7.714, -15.847], [-6.137, 7.056, -15.853], [-0.065, 2.839, -15.848], [-8.423, 9.575, -13.793], [-5.579, 9.004, -13.768], [-4.289, 3.253, -13.676], [-2.191, 5.454, -13.697], [1.235, 1.833, -13.623], [-2.869, 8.13, -13.673], [3.463, 4.006, -13.675], [-7.633, 6.818, -13.662], [-1.53, 2.586, -13.592], [0.646, 4.66, -13.601], [-10.447, 7.45, -13.478], [-4.952, 6.136, -13.465], [-5.466, 4.146, -11.735], [-4.437, 8.048, -11.746], [-1.109, 4.166, -11.62], [-8.441, 8.307, -11.653], [1.955, 3.208, -11.624], [-8.132, 10.754, -11.374], [-3.008, 2.177, -11.249], [0.406, 0.912, -11.118], [-6.287, 6.434, -10.454], [-5.694, 10.261, -10.694], [-2.263, 6.192, -10.232], [-8.12, 10.498, -8.776], [0.009, 6.262, -8.796], [-0.59, 1.931, -8.701], [-8.244, 6.201, -8.646], [-4.29, 6.239, -8.638], [1.861, 2.696, -8.912], [-8.256, 8.344, -7.39], [-4.169, 4.151, -7.335], [-4.128, 8.288, -7.259], [0.071, 0.047, -7.239], [-0.075, 4.243, -7.336], [-10.306, 8.333, -5.942], [-6.207, 4.138, -5.929], [-6.227, 8.32, -5.945], [2.061, 4.128, -5.943], [-2.106, 4.158, -5.951], [-6.231, 10.385, -4.323], [-2.077, 6.231, -4.323], [-6.231, 6.231, -4.323], [-10.385, 10.385, -4.323], [-2.077, 2.077, -4.323], [-8.308, 6.231, -2.726], [0.0, 6.231, -2.726], [-4.154, 6.231, -2.726], [-8.308, 10.385, -2.726], [0.0, 2.077, -2.726], [-8.308, 8.308, -1.363], [-4.154, 4.154, -1.363], [-4.154, 8.308, -1.363], [0.0, 0.0, -1.363], [0.0, 4.154, -1.363], [-10.385, 8.308, 0.0], [-6.231, 4.154, 0.0], [-6.231, 8.308, 0.0], [2.077, 4.154, 0.0], [-2.077, 4.154, 0.0], [-6.231, 10.385, 1.597], [-2.077, 6.231, 1.597], [-6.231, 6.231, 1.597], [-10.385, 10.385, 1.597], [-2.077, 2.077, 1.597], [-8.308, 6.231, 3.195], [0.0, 6.231, 3.195], [-4.154, 6.231, 3.195], [-8.308, 10.385, 3.195], [0.0, 2.077, 3.195], [-8.308, 8.308, 4.557], [-4.154, 4.154, 4.557], [-4.154, 8.308, 4.557], [0.0, 0.0, 4.557], [0.0, 4.154, 4.557], [-10.351, 8.29, 5.965], [-6.23, 4.174, 5.904], [-6.244, 8.339, 5.992], [2.097, 4.052, 5.915], [-2.113, 4.106, 5.896], [-2.174, 6.214, 7.42], [-2.156, 1.977, 7.442], [-6.239, 6.218, 7.544], [-10.334, 10.323, 7.619], [-6.147, 10.428, 7.642], [-0.089, 2.486, 8.925], [-0.116, 6.063, 9.006], [-4.157, 6.402, 9.118], [-8.22, 10.615, 9.266], [-8.211, 5.941, 9.3], [-4.252, 4.146, 9.85], [0.012, 0.413, 10.258], [-4.449, 8.172, 11.0], [-7.079, 9.794, 11.331], [-7.742, 7.237, 11.322], [-0.241, 2.682, 11.384], [-0.388, 5.253, 11.398], [-10.219, 8.166, 11.482], [-2.62, 3.458, 11.588], [2.003, 3.629, 11.574], [-5.908, 4.151, 11.665], [-6.034, 8.173, 13.392], [0.934, 1.205, 13.418], [-1.803, 1.734, 13.431], [-0.34, 6.88, 13.547], [-3.262, 7.419, 13.576], [-8.798, 8.813, 13.581], [-6.623, 10.865, 13.571], [-5.18, 5.549, 13.559], [-7.99, 6.018, 13.593], [-2.359, 4.86, 13.589], [0.333, 4.036, 13.659], [3.109, 3.214, 13.679], [-5.274, 9.998, 15.775], [-10.26, 8.585, 15.778], [-0.528, 0.982, 15.749], [-6.632, 5.213, 15.784], [-7.478, 7.906, 15.791], [-1.197, 3.759, 15.786], [-3.901, 4.552, 15.788], [0.862, 5.886, 15.769], [-4.726, 7.295, 15.81], [-1.915, 6.613, 15.802], [1.619, 3.065, 15.834], [-8.015, 10.663, 15.88], [-0.353, 6.893, 18.014], [-1.754, 1.999, 18.044], [-3.161, 7.566, 18.051], [-5.961, 8.253, 18.085], [-8.734, 8.894, 18.076], [0.991, 1.305, 18.067], [0.322, 4.093, 18.042], [-9.371, 11.698, 18.074], [-2.434, 4.807, 18.065], [-5.204, 5.509, 18.087], [-7.979, 6.154, 18.083], [-6.592, 10.994, 18.102], [-2.997, 3.111, 20.3], [-0.21, 2.431, 20.314], [-1.619, 7.937, 20.296], [-4.382, 8.616, 20.329], [-7.149, 9.318, 20.351], [-9.896, 10.038, 20.337], [-0.858, 5.206, 20.293], [1.903, 4.518, 20.331], [-3.649, 5.868, 20.357], [-6.448, 6.531, 20.373], [-9.209, 7.247, 20.376], [-7.808, 12.112, 20.329]]}, "structure_relaxed_in_r2scan": {"lattice_angstrom": [[4.154, 4.154, 0.0], [-12.462, 8.308, 0.0], [-7.042, 2.151, 38.419]], "species": ["Ta", "Ta", "Ta", "Ta", "Ir", "Ir", "Ir", "Ir", "Ta", "Ir", "Ir", "Ta", "Ir", "Ir", "Ir", "Ta", "Ir", "Ir", "Ta", "Ta", "Ir", "Ta", "Ta", "Ta", "As", "As", "As", "As", "As", "Ir", "In", "In", "In", "In", "In", "As", "As", "As", "As", "As", "In", "Ga", "Ga", "Ga", "Ga", "Ga", "As", "As", "As", "As", "As", "In", "In", "In", "In", "In", "As", "As", "As", "As", "As", "Ga", "Ga", "Ga", "Ga", "Ga", "As", "As", "As", "As", "As", "In", "In", "In", "In", "In", "As", "As", "As", "As", "As", "Ga", "Ga", "Ga", "Ga", "Ga", "As", "As", "As", "As", "As", "In", "In", "In", "In", "In", "As", "As", "As", "As", "As", "Ga", "Ga", "Ga", "Ga", "Ga", "Ir", "Ga", "As", "As", "As", "As", "Ta", "Ta", "Ta", "Ta", "Ta", "Ta", "Ir", "Ir", "Ir", "Ir", "Ir", "Ir", "Ta", "Ir", "Ir", "Ta", "Ir", "Ta", "Ta", "Ir", "Ir", "Ir", "Ta", "Ta", "Ta", "Ta", "Ta", "Ta", "Ta", "Ta", "Ir", "Ir", "Ir", "Ir", "Ir", "Ir", "Ir", "Ir", "Ir", "Ir", "Ir", "Ir", "Ta", "Ta", "Ta", "Ta", "Ta", "Ta"], "cartesian_positions_angstrom": [[-6.997, 9.636, -15.94], [-3.995, 8.954, -16.012], [-2.667, 3.44, -15.912], [-9.848, 10.349, -15.891], [-3.353, 6.306, -15.872], [2.18, 4.844, -15.833], [-11.624, 8.328, -15.814], [-0.587, 5.547, -15.822], [-5.322, 4.207, -15.861], [-8.909, 7.605, -15.794], [-6.073, 7.02, -15.808], [-0.048, 2.784, -15.825], [-8.43, 9.563, -13.772], [-5.409, 9.214, -13.875], [-4.274, 3.182, -13.67], [-2.179, 5.377, -13.72], [1.205, 1.801, -13.567], [-2.807, 8.016, -13.636], [3.414, 3.984, -13.631], [-7.522, 6.882, -13.659], [-1.547, 2.547, -13.552], [0.674, 4.653, -13.573], [-10.519, 7.455, -13.41], [-4.91, 6.078, -13.443], [-5.389, 4.155, -11.695], [-4.518, 8.074, -11.847], [-1.104, 4.146, -11.569], [-8.492, 8.302, -11.639], [1.938, 3.201, -11.602], [-8.155, 10.764, -11.336], [-3.061, 2.19, -11.21], [0.336, 0.929, -11.051], [-6.345, 6.444, -10.522], [-5.731, 10.253, -10.66], [-2.317, 6.2, -10.265], [-8.227, 10.466, -8.759], [-0.074, 6.26, -8.776], [-0.603, 1.873, -8.656], [-8.241, 6.19, -8.645], [-4.349, 6.26, -8.664], [1.792, 2.941, -8.952], [-8.269, 8.338, -7.389], [-4.192, 4.168, -7.362], [-4.127, 8.283, -7.263], [0.108, 0.005, -7.243], [-0.082, 4.264, -7.284], [-10.291, 8.323, -5.916], [-6.211, 4.141, -5.919], [-6.229, 8.319, -5.94], [2.077, 4.135, -5.923], [-2.132, 4.156, -5.944], [-6.231, 10.385, -4.323], [-2.077, 6.231, -4.323], [-6.231, 6.231, -4.323], [-10.385, 10.385, -4.323], [-2.077, 2.077, -4.323], [-8.308, 6.231, -2.726], [0.0, 6.231, -2.726], [-4.154, 6.231, -2.726], [-8.308, 10.385, -2.726], [0.0, 2.077, -2.726], [-8.308, 8.308, -1.363], [-4.154, 4.154, -1.363], [-4.154, 8.308, -1.363], [0.0, 0.0, -1.363], [0.0, 4.154, -1.363], [-10.385, 8.308, 0.0], [-6.231, 4.154, 0.0], [-6.231, 8.308, 0.0], [2.077, 4.154, 0.0], [-2.077, 4.154, 0.0], [-6.231, 10.385, 1.597], [-2.077, 6.231, 1.597], [-6.231, 6.231, 1.597], [-10.385, 10.385, 1.597], [-2.077, 2.077, 1.597], [-8.308, 6.231, 3.195], [0.0, 6.231, 3.195], [-4.154, 6.231, 3.195], [-8.308, 10.385, 3.195], [0.0, 2.077, 3.195], [-8.308, 8.308, 4.557], [-4.154, 4.154, 4.557], [-4.154, 8.308, 4.557], [0.0, 0.0, 4.557], [0.0, 4.154, 4.557], [-10.353, 8.29, 5.942], [-6.226, 4.183, 5.893], [-6.243, 8.339, 5.981], [2.098, 4.054, 5.899], [-2.116, 4.097, 5.876], [-2.161, 6.213, 7.397], [-2.13, 1.979, 7.448], [-6.223, 6.222, 7.561], [-10.33, 10.318, 7.61], [-6.135, 10.435, 7.641], [-0.072, 2.574, 8.894], [-0.119, 6.024, 8.997], [-4.125, 6.408, 9.104], [-8.211, 10.625, 9.269], [-8.2, 5.96, 9.313], [-4.248, 4.138, 9.824], [-0.106, 0.423, 10.24], [-4.365, 8.164, 11.022], [-6.898, 9.828, 11.298], [-7.762, 7.315, 11.311], [-0.225, 2.639, 11.378], [-0.529, 5.271, 11.407], [-10.261, 8.192, 11.505], [-2.573, 3.501, 11.549], [2.019, 3.504, 11.606], [-5.906, 4.166, 11.649], [-5.947, 8.254, 13.368], [0.915, 1.212, 13.438], [-1.812, 1.809, 13.447], [-0.321, 6.932, 13.538], [-3.245, 7.475, 13.598], [-8.718, 8.86, 13.556], [-6.581, 10.872, 13.601], [-5.15, 5.618, 13.473], [-7.929, 6.11, 13.552], [-2.307, 4.912, 13.531], [0.411, 4.118, 13.583], [3.136, 3.282, 13.725], [-5.096, 10.168, 15.784], [-10.228, 8.663, 15.708], [-0.507, 1.078, 15.743], [-6.517, 5.268, 15.771], [-7.448, 8.01, 15.728], [-1.259, 3.869, 15.777], [-3.894, 4.63, 15.756], [0.873, 5.958, 15.74], [-4.719, 7.37, 15.762], [-1.875, 6.686, 15.764], [1.56, 3.238, 15.837], [-7.958, 10.852, 15.884], [-0.331, 7.008, 17.96], [-1.732, 2.074, 18.019], [-3.169, 7.628, 17.99], [-5.962, 8.34, 18.008], [-8.72, 8.973, 18.017], [1.022, 1.405, 18.015], [0.346, 4.207, 18.02], [-9.328, 11.777, 18.019], [-2.384, 4.93, 18.062], [-5.155, 5.615, 18.073], [-7.912, 6.246, 18.058], [-6.528, 11.074, 18.051], [-2.986, 3.199, 20.273], [-0.181, 2.582, 20.277], [-1.59, 8.048, 20.244], [-4.342, 8.714, 20.264], [-7.11, 9.434, 20.276], [-9.821, 10.19, 20.276], [-0.812, 5.327, 20.303], [1.95, 4.66, 20.298], [-3.58, 5.981, 20.375], [-6.383, 6.671, 20.375], [-9.161, 7.387, 20.339], [-7.757, 12.279, 20.276]]}}], "notes_on_the_results": {"notes": ["in cell 1 the two interfaces together are rich in the semiconductor's anions, as the search could choose among a face's endings and add atoms; a real contact with fewer to draw on could have another barrier", "at electron barriers under 0.17 eV the Fermi level is inside r²SCAN's own conduction band, whose electrons may hold the barrier up", "the search could add or remove atoms at the chemical potentials given, as if from a reservoir, and the interface energy includes what that gained; had the two crystals been their only source, with pure elements left over or the alloy's proportions shifted, the same cells would give 1.45 J/m², or less if those elements reacted in turn", "along (001) this ordered alloy is a stack of pure planes, and the search tried only three of each face's four endings, so which parent compound's layer meets the contact, and a surplus of up to a plane, may come from that limit or from only a slight preference", "the calculated gap is 0.2 to 0.4 eV narrower than the measured one"]}, "run_times": ["structure search with the learned potential PET-MAD, 3 runs (160 to 194 atoms): 888 to 1,120 s each on 16 vCPUs (AMD EPYC, Intel Xeon).", "r²SCAN relaxation in our DFT code (194 atoms): 450 s on 60 vCPUs (AMD EPYC).", "r²SCAN single point in our DFT code (194 atoms): 875 s on 60 vCPUs (AMD EPYC).", "r²SCAN relaxation in our DFT code (160 atoms): 758 s on 16 vCPUs (AMD EPYC).", "r²SCAN single point in our DFT code (160 atoms): 163 s on 60 vCPUs (AMD EPYC)."]}